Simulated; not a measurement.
{"formula": "Tl2PbHgO2", "space_group": "P2_1/m", "property": "orbital make-up of the electronic states", "method": {"name": "r²SCAN+rVV10, with Löwdin's projections of the states", "program": "our DFT code", "known_error": "In our tests on 61 crystals, our DFT code and VASP agreed within 0.05 eV on a centre and 1 point on a share nine times in ten, but another choice of orbitals often changes a share by 10 to 60% of itself, and typically moves a centre by 0.1 eV, or by 0.3 for an early metal's d and 0.7 for a metal's p."}, "notes": ["Our DFT code projects the states on free atoms' orbitals, made orthogonal by Löwdin's method, and our own script averages over energy, so counts and shares are approximate.", "A shell's centre is the mean energy of the middle 80% of its filled states, over all its element's atoms, and its marks are the means around their 10% and 90% points. Its count includes its share of the bonds, so a formally empty shell has one too.", "What a shell has below the lowest energy that is counted, as in the 2s bands of N, O and F, is left out, so its count can be short.", "The shares of the highest filled and the lowest empty state are means over any states that are degenerate with them. Those within 0.3 eV can differ, since a flatter band nearby can outweigh that state.", "The rest of the states lies in shells that aren't named, such as most elements' outer s, or in no orbital, as between the atoms. Most metals' empty p shells aren't projected on, so their neighbours' counts and shares take in part of that weight.", "These states are calculated without spin–orbit coupling, which would split Hg 5d, Pb 6p and Tl 6p."], "caution": "The crystal's structure or ground state is in some doubt; see the notes after the results.", "structure": {"cell": {"a": 7.239, "b": 5.84, "c": 7.11, "beta": 108.42}, "sites": [["Tl", "2e", 0.0709, 0.25, 0.3994], ["Tl", "2e", 0.8222, 0.25, 0.895], ["Pb", "2e", 0.5615, 0.25, 0.371], ["Hg", "2e", 0.312, 0.25, 0.8724], ["O", "4f", 0.3114, 0.5025, 0.3637]], "relaxed_in": "r²SCAN+rVV10", "starting_structure": "a calculated one from the Alexandria database"}, "values": {"filled_shells": {"Tl 6s": {"electrons_per_atom": 1.6, "centre_eV": -4.63, "lower_mark_eV": -7.0, "upper_mark_eV": -1.0}, "Tl 6p": {"electrons_per_atom": 1.1, "centre_eV": -3.32, "lower_mark_eV": -6.9, "upper_mark_eV": -1.2}, "Pb 6s": {"electrons_per_atom": 1.7, "centre_eV": -6.45, "lower_mark_eV": -8.2, "upper_mark_eV": -1.0}, "Pb 6p": {"electrons_per_atom": 1.3, "centre_eV": -3.14, "lower_mark_eV": -5.8, "upper_mark_eV": -1.1}, "Hg 5d": {"electrons_per_atom": 10.0, "centre_eV": -6.7, "lower_mark_eV": -6.9, "upper_mark_eV": -6.5}, "O 2p": {"electrons_per_atom": 4.9, "centre_eV": -2.84, "lower_mark_eV": -6.3, "upper_mark_eV": -1.1}}, "shares_within_0.3_eV_of_the_valence_band_top_percent": {"O 2p": 45, "Tl 6s": 19, "Pb 6s": 18, "Tl 6p": 7, "Pb 6p": 4, "the rest": 8}, "shares_within_0.3_eV_of_the_conduction_band_bottom_percent": {"Tl 6p": 56, "Pb 6p": 16, "O 2p": 3, "Tl 6s": 3, "the rest": 21}, "shares_of_the_highest_filled_state_percent": {"O 2p": 45, "Pb 6s": 20, "Tl 6s": 18, "Tl 6p": 6, "Pb 6p": 2, "the rest": 8}, "shares_of_the_lowest_empty_state_percent": {"Tl 6p": 58, "Pb 6p": 19, "the rest": 23}}, "ground_state": {"method": "r²SCAN+rVV10", "program": "our DFT code", "energy_above_hull_meV_per_atom": 48, "magnetic_order": "none"}, "notes_on_the_results": {"notes": ["Energies are from the valence-band top, and states are counted down to −12 eV, or −17 for Tl 6s, Pb 6s and Hg 5d. A shell may have gaps between its marks, so its centre is a mean and needn't be a level. Weight in a distant band can pull a mark far out, and the centre too.", "The remaining notes are on the crystal's structure and ground state.", "The crystal's strongest bonds, judged by their lengths, formed chains before its relaxation, and now form a three-dimensional network.", "In r²SCAN+rVV10, a gap as narrow as this crystal's is often half the real one, or less."]}, "run_times": {"this_property": ["Our DFT code, r²SCAN+rVV10 single point with density of states (12 atoms, 5×5×5 k-mesh, 720-point k-mesh for the density of states): 66 s on 16 vCPUs (Intel Xeon)."]}}